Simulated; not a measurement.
{"formula": "BaLaMgRuO6", "space_group": "I-4", "property": "surface energy and band edges", "of": {"face": "(1 0 1)", "terminations": ["half a plane of O, with Mg at 0.92 Å beneath it as cut", "half a plane of O, with BaO at 0.25 Å, O at 0.53 Å and Ru at 1.38 Å beneath it as cut"]}, "method": {"name": "r²SCAN on a slab", "program": "dft"}, "notes": ["Those differ slightly, which adds to the error of any difference between the runs, and can by itself fail a check.", "The cut leaves half of one plane on each side, and a face that ends in a whole plane can have very different values.", "The cut breaks 14.5 Ba–O (2.70 to 2.99 Å), 10.9 La–O (2.51 to 3.15 Å), 9.1 Mg–O (2.07 to 2.08 Å) and 1.8 Ru–O (1.96 Å) bonds per nm², for the two new faces together.", "The slab's two sides differ, so its energy and stress are their means, and any pair of numbers is in the order of the terminations.", "The slab is bare and stoichiometric. A learned potential (PET-OMat) chose its cut.", "The remaining notes are on the crystal's structure and ground state.", "r²SCAN can choose the wrong magnetic order, or give one to a crystal that really has none."], "caution": "Some of these results are doubtful; see the notes after them.", "values": {"mean_surface_energy_J_per_m2": null, "ionisation_energy_eV": null, "electron_affinity_eV": null}, "structure": {"cell": {"a": 5.605, "c": 8.063}, "sites": [["Ba", "2a", 0, 0, 0], ["La", "2b", 0, 0, 0.5], ["Mg", "2c", 0, 0.5, 0.25], ["Ru", "2d", 0, 0.5, 0.75], ["O", "4f", 0, 0.5, 0.5074], ["O", "8g", 0.2007, 0.215, 0.7346]], "relaxed_in": "r²SCAN", "starting_structure": "a calculated one from the Materials Project", "slab": {"atoms": 100, "thickness_A": 23.0, "surface_cell": {"a": 5.65, "b": 9.74, "gamma": 90.6}}}, "ground_state": {"method": "r²SCAN", "program": "dft", "energy_above_hull_meV_per_atom": 14, "magnetic_order": "antiferromagnetic"}, "notes_on_the_results": {"notes": ["As cut, the slab has an electric field inside, from a polar cut or from charge that passes between its sides, and it wasn't relaxed. Another termination of this face needn't have one. Such a field tilts a slab's levels, and makes its energy depend on its thickness. So its figures are unreliable, and none is given as a value.", "The remaining notes are on the crystal's structure and ground state.", "Without a U, the gap in r²SCAN of a compound with moments on an open d shell can be several times too narrow.", "The ground state leaves out spin–orbit coupling, which is strong on Ru, and can change or remove the moments, and with them the order and any gap."], "on_the_method": {"known_error": "None applies, since it gives no value."}}, "run_times": {"this_property": ["The learned potential PET-OMat, first guess at the structure, which DFT may not use (20 atoms): 10 s on 4 vCPUs (Intel Xeon).", "The learned potential PET-OMat, screening and relaxations of candidate slabs, 5 runs: from 1.8 min (at most 96 atoms, 1 face) to 7.4 min (at most 200 atoms, 6 faces) on 16 vCPUs, summing to 17 min.", "r²SCAN relaxation in a fixed cell (80 atoms, 4 k-points, spin-polarised, cell with vacuum, 6 steps): 6 s on one H100 GPU.", "r²SCAN relaxation in a fixed cell (80 atoms, 4 k-points, spin-polarised, cell with vacuum, 6 steps): 1.8 min on 16 vCPUs (Intel Xeon).", "r²SCAN single point (80 atoms, 6 k-points, spin-polarised, cell with vacuum): 6 s on one H100 GPU.", "r²SCAN single point, 2 runs (20 atoms, spin-polarised): 87 s (144 k-points) and 97 s (54 k-points) on 4 vCPUs.", "r²SCAN single point, 3 runs (spin-polarised): from 86 s (20 atoms, 900 k-points) to 2.6 min (20 atoms, 833 k-points) on 16 vCPUs, summing to 5.7 min.", "r²SCAN relaxation in a fixed cell, 5 runs (spin-polarised, cell with vacuum): from 2.3 min (120 atoms, 4 k-points, 5 steps) to 15 min (100 atoms, 28 k-points, 7 steps) on 16 vCPUs, summing to 29 min.", "r²SCAN single point, 16 runs (spin-polarised): from 11 s (20 atoms, 54 k-points) to 19 min (100 atoms, 60 k-points, cell with vacuum) on 16 vCPUs, summing to 78 min.", "r²SCAN single point (100 atoms, 60 k-points, spin-polarised, cell with vacuum): 13 min on 32 vCPUs (Intel Xeon).", "r²SCAN single point with band energies, 2 runs (120 atoms, bands at 14 k-points, spin-polarised, cell with vacuum): 4.3 min (6 k-points) and 6.5 min (12 k-points) on 16 vCPUs (AMD EPYC).", "r²SCAN single point with band energies (20 atoms, 30 k-points, bands at 1 k-point, spin-polarised): 22 s on 4 vCPUs (AMD EPYC).", "HSE06 single point with band energies (20 atoms, 30 k-points, bands at 5 k-points, spin-polarised): 51 s on 16 vCPUs (AMD EPYC).", "HSE06 single point, 3 runs (spin-polarised, cell with vacuum): from 5.8 min (80 atoms, 4 k-points) to 13 min (60 atoms, 12 k-points) on 16 vCPUs (AMD EPYC), summing to 25 min.", "r²SCAN single point, 3 runs (spin-polarised, cell with vacuum): from 7.1 min (60 atoms, 16 k-points) to 2.3 h (60 atoms, 100 k-points) on 16 vCPUs (AMD EPYC), summing to 2.8 h.", "r²SCAN single point (100 atoms, 49 k-points, spin-polarised, cell with vacuum): 87 min on 32 vCPUs (Intel Xeon).", "Together these used 143 vCPU-hours and 12 s of an H100.", "These runs were for 7 cuts of its faces together."]}}